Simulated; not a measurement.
{"formula": "C2H2Cl2N2PbS2", "space_group": "P2_12_12_1", "property": "orbital make-up of the electronic states", "method": {"name": "r²SCAN+rVV10, with Löwdin's projections of the states", "program": "our DFT code", "known_error": "In our tests on 61 crystals, our DFT code and VASP agreed within 0.05 eV on a centre and 1 point on a share nine times in ten, but another choice of orbitals often changes a share by 10 to 60% of itself, and typically moves a centre by 0.1 eV, or by 0.3 for an early metal's d and 0.7 for a metal's p."}, "notes": ["Our DFT code projects the states on free atoms' orbitals, made orthogonal by Löwdin's method, and our own script averages over energy, so counts and shares are approximate.", "A shell's centre is the mean energy of the middle 80% of its filled states, over all its element's atoms, and its marks are the means around their 10% and 90% points. Its count includes its share of the bonds, so a formally empty shell has one too.", "Energies are from the valence-band top, and states are counted down to −12 eV, or −17 for Pb 6s. A shell may have gaps between its marks, so its centre is a mean and needn't be a level. Weight in a distant band can pull a mark far out, and the centre too.", "The shares of the highest filled and the lowest empty state are means over any states that are degenerate with them. Those within 0.3 eV can differ, since a flatter band nearby can outweigh that state.", "The rest of the states lies in shells that aren't named, such as most elements' outer s, or in no orbital, as between the atoms.", "These states are calculated without spin–orbit coupling, which would split Pb 6p.", "The remaining notes are on the crystal's structure and ground state.", "Without spin–orbit coupling, the gap in r²SCAN+rVV10 of a halide of Tl or Pb is typically about 10% too narrow.", "With spin–orbit coupling a gap in r²SCAN+rVV10 is usually too narrow, so it needn't be nearer the real one than the gap without."], "caution": "Some of these results are doubtful; see the notes after them.", "structure": {"cell": {"a": 4.069, "b": 8.346, "c": 21.941}, "sites": [["Pb", "4a", 0.0486, 0.0411, 0.4507], ["C", "4a", 0.0806, 0.1306, 0.2333], ["C", "4a", 0.186, 0.8206, 0.6328], ["N", "4a", 0.1931, -0.001, 0.2101], ["N", "4a", 0.1747, 0.9711, 0.6547], ["H", "4a", -0.0354, 0.137, 0.2776], ["H", "4a", 0.0922, 0.0683, 0.6308], ["S", "4a", 0.0618, 0.7601, 0.5634], ["S", "4a", 0.1329, 0.298, 0.1885], ["Cl", "4a", 0.0521, 0.3569, 0.6357], ["Cl", "4a", 0.0626, 0.3856, 0.4595]], "relaxed_in": "r²SCAN+rVV10", "starting_structure": "a measured one from the Crystallography Open Database"}, "values": {"filled_shells": {"Pb 6s": {"electrons_per_atom": 2.0, "centre_eV": -6.18, "lower_mark_eV": -7.8, "upper_mark_eV": -0.8}, "Pb 6p": {"electrons_per_atom": 1.1, "centre_eV": -2.83, "lower_mark_eV": -4.8, "upper_mark_eV": -1.3}, "C 2p": {"electrons_per_atom": 2.4, "centre_eV": -5.64, "lower_mark_eV": -10.3, "upper_mark_eV": -2.4}, "N 2p": {"electrons_per_atom": 3.3, "centre_eV": -5.97, "lower_mark_eV": -11.1, "upper_mark_eV": -1.8}, "H 1s": {"electrons_per_atom": 0.6, "centre_eV": -8.1, "lower_mark_eV": -10.9, "upper_mark_eV": -4.9}, "S 3p": {"electrons_per_atom": 4.0, "centre_eV": -2.85, "lower_mark_eV": -7.0, "upper_mark_eV": -0.2}, "Cl 3p": {"electrons_per_atom": 5.5, "centre_eV": -1.96, "lower_mark_eV": -3.6, "upper_mark_eV": -0.9}}, "shares_within_0.3_eV_of_the_valence_band_top_percent": {"S 3p": 60, "Cl 3p": 17, "N 2p": 10, "Pb 6s": 7, "C 2p": 3, "Pb 6p": 1, "the rest": 2}, "shares_within_0.3_eV_of_the_conduction_band_bottom_percent": {"C 2p": 44, "S 3p": 23, "Pb 6p": 11, "N 2p": 10, "Cl 3p": 3, "the rest": 8}, "shares_of_the_highest_filled_state_percent": {"S 3p": 62, "Cl 3p": 19, "Pb 6s": 12, "N 2p": 3, "C 2p": 1, "Pb 6p": 1, "the rest": 2}, "shares_of_the_lowest_empty_state_percent": {"C 2p": 43, "S 3p": 26, "Pb 6p": 13, "N 2p": 8, "Cl 3p": 1, "the rest": 8}}, "ground_state": {"method": "r²SCAN+rVV10", "program": "our DFT code", "energy_above_hull_meV_per_atom": 212, "magnetic_order": "none"}, "notes_on_the_results": {"notes": ["What a shell has below the lowest energy that is counted, as in the 2s bands of N, O and F, is left out, so its count can be short. That limit may run through a band here, so the marks and centres of C 2p, N 2p and H 1s may depend on it."]}, "run_times": {"this_property": ["Our DFT code, r²SCAN+rVV10 single point with density of states (44 atoms, 54 k-points, 294-point k-mesh for the density of states): 2.7 min on 16 vCPUs (AMD EPYC)."]}}